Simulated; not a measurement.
{"formula": "CHKN2", "space_group": "P2_12_12_1", "property": "large polarons", "method": {"name": "r²SCAN+rVV10, by Fröhlich's model and Feynman's solution of it, from the band masses, the Born charges and the vibrations at Γ, with the response to a field in r²SCAN", "program": "dft", "known_error": "In our tests on six simple semiconductors and halides, the electrons' coupling lay within 20% of the value that follows from measurements in five (listed by Devreese, arXiv:cond-mat/0004497) and was half of it in CuCl (whose measured phonon we took from memory), and holes, edges of d or f bands and compounds of Pb, Bi or Po weren't tested."}, "notes": ["Masses are in electron masses, at the polar phonons' energy from each band edge, and α is the Fröhlich coupling. The model leaves out short-range forces, which can trap a carrier whatever its α.", "The remaining notes are on the crystal's structure and ground state.", "The gap in r²SCAN+rVV10 is typically 20 to 30% too narrow, by our tests."], "caution": "Some of these results are doubtful; see the notes after them.", "structure": {"cell": {"a": 7.059, "b": 8.863, "c": 8.89}, "sites": [["K", "4a", 0.0087, 0.2463, 0.1452], ["K", "4a", 0.2384, 0.106, 0.5094], ["C", "4a", 0.0185, 0.2548, 0.8097], ["C", "4a", 0.2291, 0.4413, 0.4951], ["N", "4a", 0.114, 0.4335, 0.3972], ["N", "4a", 0.1152, 0.8499, 0.703], ["N", "4a", 0.1324, 0.1574, 0.8301], ["N", "4a", 0.1371, 0.5607, 0.0908], ["H", "4a", 0.0752, 0.9533, 0.7442], ["H", "4a", 0.1729, 0.5209, 0.1955]], "relaxed_in": "r²SCAN+rVV10", "starting_structure": "a measured one from the Crystallography Open Database"}, "values": {"electron_frohlich_coupling": 3.8, "electron_polaron_binding_meV": 146, "electron_polaron_mass_m_e": 1.5, "hole_frohlich_coupling": 11.4, "hole_polaron_binding_meV": null, "hole_polaron_mass_m_e": null, "mean_longitudinal_polar_phonon_meV": 36}, "ground_state": {"method": "r²SCAN+rVV10", "program": "dft", "energy_above_hull_meV_per_atom": 21, "magnetic_order": "none"}, "notes_on_the_results": {"notes": ["ε∞ is 2.54 and ε₀ is 6.02, and 1/ε∞ − 1/ε₀, as a mean over directions, is 0.227. The longitudinal polar modes that screen most lie between 15 and 139 meV. One mean stands for them only roughly.", "Electrons, at Γ: the conductivity mass is 0.63, and α uses ⟨√m⟩² = 0.63. Summed over the polar modes, α is 3.80, and with a mean phonon of 36 meV the length √(ħ/2mω) is 12.8 Å. The polaron is bound by 146 meV, and its mass is 1.5.", "Holes, at Γ: the conductivity mass is 5.6, and α uses ⟨√m⟩² = 5.7. Summed over the polar modes, α is 11.39, and with a mean phonon of 36 meV the length √(ħ/2mω) is 4.3 Å. The polaron is bound by 605 meV, and its mass is 1200. The polaron's binding and mass count as no value, since so strongly coupled a carrier may well trap itself and hop, which a large polaron's model doesn't describe.", "The lowest vibration at Γ, at 24 cm⁻¹, is too near zero to tell whether the crystal would distort."]}, "run_times": {"this_property": ["r²SCAN+rVV10 finite-difference Γ-point phonons with their ground state (40 atoms, 16 k-points): 8.8 min on 16 vCPUs (Intel Xeon).", "r²SCAN DFPT permittivity and Born charges with their ground state (40 atoms, 16 k-points, further k-points of its own for the field's response): 19 s on 16 vCPUs (AMD EPYC).", "r²SCAN+rVV10 single point with band energies (40 atoms, 16 k-points, bands at 56 k-points): 28 s on 16 vCPUs (AMD EPYC).", "Together these used 2.6 vCPU-hours."]}}